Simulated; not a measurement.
{"formula": "La2Cu4SnGe3", "space_group": "P-4m2", "property": "Bader charges", "method": {"name": "r²SCAN, with Bader's analysis of the density", "program": "our DFT code", "known_error": "In our tests on over 100 crystals, our DFT code's and VASP's mean charges of an element differed by 0.01 e in the median, and by about 0.3 e at most, in perchlorates, where our DFT code's match a calculation with all the electrons."}, "notes": ["Sites are numbered by element in the order of the structure's list, and are given only where an element's atoms differ by 0.05 e or more.", "A Bader charge is not an oxidation state: in a salt it's usually smaller, and in an alloy it also counts how the atoms share the space.", "Our own script averages the atoms' charges, and gives any maximum of the density on a bond between two like atoms of a non-metal or metalloid to those atoms.", "Electrons between the atoms, as in an electride, count as an atom's unless the density has a maximum there.", "The values leave out spin–orbit coupling."], "structure": {"cell": {"a": 4.293, "c": 10.259}, "sites": [["La", "2g", 0, 0.5, 0.2334], ["Cu", "1a", 0, 0, 0], ["Cu", "1b", 0.5, 0.5, 0], ["Cu", "2g", 0, 0.5, 0.6417], ["Sn", "1c", 0.5, 0.5, 0.5], ["Ge", "1d", 0, 0, 0.5], ["Ge", "2g", 0, 0.5, 0.877]], "relaxed_in": "r²SCAN", "starting_structure": "a calculated one from the Alexandria database"}, "values": {"mean_charges_e": {"La": 1.54, "Cu": -0.3, "Sn": -0.09, "Ge": -0.6}, "charges_of_unlike_sites_e": {"Cu1": -0.22, "Cu2": -0.21, "Cu3": -0.38, "Ge1": -0.46, "Ge2": -0.67}, "mean_basin_volumes_Å3": {"La": 21.9, "Cu": 15.3, "Sn": 22.4, "Ge": 20.6}}, "ground_state": {"method": "r²SCAN", "program": "our DFT code", "energy_above_hull_meV_per_atom": 33, "magnetic_order": "none"}, "run_times": {"this_property": ["Our DFT code, r²SCAN single point with Bader charges (10 atoms, 486 k-points): 51 s on 4 vCPUs (AMD EPYC)."]}}